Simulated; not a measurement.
{"formula": "YScO3", "space_group": "Pnma", "property": "surface energy and band edges", "of": {"face": "(0 0 1)", "termination": "2 O, with O at 0.33 Å beneath it as cut"}, "method": {"name": "r²SCAN on a slab, with HSE06 for the band edges that are marked so", "program": "dft", "known_error": "In our tests on ten faces, ionisation energies were on average 0.4 eV off in HSE06 and 0.8 in r²SCAN, and up to 1.1 and 1.7 too low (MgO), and seven faces' affinities 0.3 and 0.4 eV off on average, and up to 0.9 and 1.2; the surface energy is untested."}, "notes": ["The band edges are the crystal's own, and leave out the face's states in the gap.", "The cut breaks 13.3 Y–O (2.22 to 2.54 Å) and 8.8 Sc–O (2.08 Å) bonds per nm², for the two new faces together.", "The slab is bare and stoichiometric. A learned potential (PET-OMat) chose its cut and starting positions, from which r²SCAN relaxed it, with its middle held. A reconstruction may have been missed.", "The remaining notes are on the crystal's structure and ground state.", "The gap in r²SCAN is typically 20 to 30% too narrow, by our tests."], "structure": {"cell": {"a": 5.712, "b": 7.912, "c": 5.42}, "sites": [["Y", "4c", 0.0631, 0.25, 0.4801], ["Sc", "4a", 0, 0, 0], ["O", "4c", 0.4433, 0.25, 0.6294], ["O", "8d", 0.194, 0.5678, 0.6912]], "relaxed_in": "r²SCAN", "starting_structure": "a calculated one from the Materials Project", "slab": {"atoms": 120, "thickness_A": 16.3, "surface_cell": {"a": 9.76, "b": 9.76, "gamma": 71.7}}}, "values": {"surface_energy_J_per_m2": 1.52, "ionisation_energy_eV": 6.1, "electron_affinity_eV": 1.04, "ionisation_energy_hse06_eV": 6.75, "electron_affinity_hse06_eV": 0.42, "gap_at_face_eV": 4.21, "filled_surface_states_above_valence_top_eV": 0.16, "empty_surface_states_below_conduction_bottom_eV": 0.69, "tensile_surface_stress_averaged_over_directions_N_per_m": 2.8, "outer_atoms_move_out_from_slab_middle_A": {"O": {"least": -0.33, "greatest": -0.17}}}, "ground_state": {"method": "r²SCAN", "program": "dft", "energy_above_hull_meV_per_atom": 15, "magnetic_order": "none"}, "notes_on_the_results": {"notes": ["Relaxing forms new Y–O bonds of 2.30 Å in place of severed ones, and doubles the face's cell."]}, "run_times": {"this_property": ["The learned potential PET-OMat, first guess at the structure, which DFT may not use (20 atoms): 9 s on 4 vCPUs (AMD EPYC).", "The learned potential PET-OMat, screening and relaxations of candidate slabs, 3 runs (at most 128 atoms): from 83 s (1 face) to 9.2 min (14 faces) on 16 vCPUs (AMD EPYC), summing to 13 min.", "r²SCAN relaxation in a fixed cell, 6 runs (cell with vacuum): from 86 s (40 atoms, 9 k-points, 7 steps) to 20 min (120 atoms, 6 k-points, 7 steps) on 16 vCPUs, summing to 42 min.", "r²SCAN single point, 8 runs: from 7 s (40 atoms, 45 k-points) to 2.8 min (80 atoms, 9 k-points, cell with vacuum) on 16 vCPUs, summing to 8.9 min.", "r²SCAN single point, 4 runs: from 8 s (20 atoms, 60 k-points) to 49 s (40 atoms, 12 k-points, cell with vacuum) on 4 vCPUs (AMD EPYC), summing to 1.7 min.", "r²SCAN single point with band energies, 3 runs (cell with vacuum): from 1.7 min (60 atoms, 12 k-points, bands at 22 k-points) to 19 min (120 atoms, 9 k-points, bands at 10 k-points) on 16 vCPUs, summing to 26 min.", "r²SCAN single point with band energies, 2 runs (20 atoms, bands at 1 k-point): 6 s (24 k-points) and 7 s (36 k-points) on 4 vCPUs (AMD EPYC).", "HSE06 single point with band energies (20 atoms, 24 k-points, bands at 1 k-point): 35 s on 16 vCPUs (AMD EPYC).", "HSE06 single point, 2 runs (80 atoms, 4 k-points, cell with vacuum): 19 to 34 min each on 32 vCPUs.", "HSE06 single point (40 atoms, 6 k-points, cell with vacuum): 5.8 min on 16 vCPUs (Intel Xeon).", "Together these used 54 vCPU-hours.", "These runs were for 3 cuts of its faces together."]}}